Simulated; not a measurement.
{"formula": "TlLaSiS4", "space_group": "P2_1", "property": "spin–orbit splittings at the band edges", "method": {"name": "r²SCAN with spin–orbit coupling", "program": "dft", "known_error": "In our tests on 11 semiconductors with no atom heavier than tellurium, r²SCAN's split-off energies were typically 5% under the measured ones (in Carrier and Wei, arXiv:cond-mat/0403409), while its gaps are usually too narrow, and its spin splittings have had only one test against measurement (Sakano et al., arXiv:1205.3005)."}, "notes": ["The bands, and so the gap, were made self-consistent with spin–orbit coupling, with no atom moved.", "Coordinates of k are in the reciprocal axes of the conventional cell.", "The remaining notes are on the crystal's structure and ground state.", "The gap in r²SCAN+rVV10 is typically 20 to 30% too narrow, by our tests."], "values": {"r²SCAN_gap_without_the_coupling_eV": 2.91, "r²SCAN_gap_with_the_coupling_eV": 2.83, "valence_top_at": "near k = (0.04, 0, −0.37)", "conduction_bottom_at": "zone-boundary point k = (0.5, 0, −0.5)", "valence_spin_splitting_meV": 18, "valence_spin_splitting_coefficient_α_eV_Å": 0.14, "conduction_spin_splitting_meV": 0, "conduction_spin_splitting_coefficient_α_eV_Å": 0.07}, "structure": {"cell": {"a": 6.57, "b": 6.576, "c": 8.631, "beta": 107.85}, "sites": [["Tl", "2a", 0.2287, 0, 0.4313], ["La", "2a", 0.264, 0.0128, 0.9463], ["Si", "2a", 0.2923, 0.4957, 0.191], ["S", "2a", 0.0992, 0.4958, 0.3446], ["S", "2a", 0.11, 0.4758, 0.9391], ["S", "2a", 0.4916, 0.7565, 0.2264], ["S", "2a", 0.4872, 0.7505, 0.7655]], "relaxed_in": "r²SCAN+rVV10", "starting_structure": "a guess, made by putting other elements into another crystal's structure, and relaxing or resizing it with learned potentials"}, "ground_state": {"method": "r²SCAN+rVV10", "program": "dft", "energy_above_hull_meV_per_atom": 0, "magnetic_order": "none"}, "notes_on_the_results": {"notes": ["Without the coupling, neither edge is a threefold level that lies clear of the other bands, so no split-off energy is given.", "Spins at the valence edge: the band's two branches lie 18 meV apart. The edge lies 0.116 Å⁻¹ from the zone-boundary point k = (0, 0, 0.5), where time reversal makes them meet, and 7.8 meV higher than the band there. Near that point they part by 2αk, with a linear coefficient α of 0.14 eV Å roughly along [0 0 1] and next to nothing across it. The spins keep mostly to one axis, roughly along [2 0 1]. Their component along it makes up 99% of their squared length, with each direction of k weighted by its splitting squared. Rashba's pattern makes up 46% of the spins' squared length, with the same weights.", "Spins at the conduction edge: the band's two branches lie within 1 meV of each other. Near the zone-boundary point k = (0.5, 0, −0.5) they part by 2αk, with a linear coefficient α of 0.07 eV Å along [2 0 3], under 0.05 along [0 1 0], and next to nothing at right angles to both. The spins mix Rashba's pattern with a radial one. Their component along any one axis makes up at most 69% of their squared length, with each direction of k weighted by its splitting squared. Rashba's pattern makes up 31% of the spins' squared length, with the same weights."]}, "run_times": {"this_property": ["r²SCAN single point (14 atoms, 24 k-points): 17 s on 4 vCPUs (Intel Xeon).", "r²SCAN single point (14 atoms, 120 k-points): 9 s on 16 vCPUs (AMD EPYC).", "r²SCAN single point with band energies (14 atoms, 24 k-points, bands at 76 k-points): 13 s on 16 vCPUs (AMD EPYC).", "r²SCAN single point with band energies (14 atoms, 24 k-points, bands at 25 k-points): 26 s on 4 vCPUs (Intel Xeon).", "r²SCAN+SOC single point with band energies (14 atoms, 24 k-points, with a search for the band edges over many further k-points): 50 s on 16 vCPUs (AMD EPYC).", "Together these used 22 vCPU-minutes."]}}